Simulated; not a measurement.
{"material": "amorphous Ta₅₇Si₃₀Al₁₃ oxide", "family": "optical oxide films and glasses", "design": {"base": "Ta", "second": "Si", "second_percent": 30, "third": "Al", "third_percent": 13, "fourth": null, "fourth_percent": 0}, "nominal_atomic_percent": {"Al": 4.04, "O": 68.94, "Si": 9.32, "Ta": 17.7}, "method": "One cell of this glass, which learned potentials quenched from the melt and DFT then relaxed. One cell's values scatter about the glass's. Springs kept the hot anions from pairing. So fast a quench leaves more disorder than a real glass has, and the composition may really crystallise or unmix. VASP then calculated the cells in r²SCAN+rVV10 at one k-point, without spin. A cell counts as relaxed if no force is over 0.15 eV/Å. A learned potential proposes how the ions follow a strain or a field, and directions in which it slides are pinned. That can leave one cell's modulus a fifth too high. The moduli are Voigt's averages, an upper bound. Neighbours are counted within 1.32 times the cation's usual distance to its three nearest anions, and their means are over the cations. The mean bond length averages each kind of bond's median. The formation energy is from the elements' crystals and molecules, whose runs had their own cutoff and k-meshes, with no correction. The electrons' responses are plain r²SCAN's. The spectrum is of independent electrons on a finer mesh, with the empty bands raised by HSE06's shift. Tauc's line is fitted where α is 30,000 to 200,000 per cm, and no gap is given where it ends well below the cells' lowest transitions. The index is at 633 nm, from ε∞ in a finite field, with that spectrum's dispersion.", "check_against_measurements": {"summary": "Against measurements on dense films and bulk glasses of oxides and oxynitrides, this method's mean error, and its root-mean-square error in a change, were: density 1% low and 5% (45 cases); Young's modulus 18% low and 21% (29 cases); index 1% high and 3% (34 cases); dielectric constant κ 3% low and 37% (76 cases); Tauc gap 13% low and 23% (31 cases, and 1 with no value). Over amorphous materials of all sorts, they were 1% high and 2% for 50 bond lengths, and 1% high and 13% for 53 coordination numbers. No formation energy or thermal conductivity was compared.", "properties": {"density": {"bar": "met", "least_change_taken_as_resolved": "12%"}, "Young's modulus": {"bar": "missed, with an error in a change of 21% (23% among films), against a bar of 11% and 64% for predicting no change", "least_change_taken_as_resolved": "26%"}, "refractive index": {"bar": "missed, with an error in a change of 4.1% among films, against a bar of 3.5% and 19% for predicting no change", "least_change_taken_as_resolved": "7%"}, "dielectric constant κ": {"bar": "missed, with an error in a change of 37% (45% among films), against a bar of 15% and 90% for predicting no change", "least_change_taken_as_resolved": "57%"}, "Tauc gap": {"bar": "missed, with an error in a change of 23%, against a bar of 9% and 39% for predicting no change", "least_change_taken_as_resolved": "26%"}, "mean bond length": {"bar": "missed, with an error in a change of 2.7% among films, against a bar of 2% and 22% for predicting no change", "least_change_taken_as_resolved": "4%"}, "mean coordination number": {"bar": "missed, with an error in a change of 13% (15% among films), against a bar of 10% and 69% for predicting no change", "least_change_taken_as_resolved": "17%"}}}, "atoms_in_the_cell": {"Al": 4, "O": 71, "Si": 10, "Ta": 18}, "density_g_per_cm3": 5.261, "youngs_modulus_gpa": 69.947, "mean_coordination": 4.656, "mean_bond_length_angstrom": 1.819, "formation_energy_ev_per_atom": -3.0, "static_dielectric_constant": 9.196, "refractive_index": 1.803, "tauc_gap_ev": 5.193, "bulk_modulus_gpa": 50.758, "shear_modulus_gpa": 27.531, "electronic_dielectric_constant": 3.154, "hse06_gap_between_levels_at_gamma_ev": 4.916, "failures": [], "structure_from_the_learned_potential": {"cubic_cell_side_angstrom": 11.535, "positions_angstrom": {"Al": [[6.867, 11.028, 8.253], [9.108, 0.352, 5.865], [5.633, 6.222, 0.071], [2.307, 0.661, 5.252]], "O": [[4.584, 5.715, 5.14], [8.37, 1.179, 1.641], [7.938, 10.576, 5.955], [3.407, 0.413, 10.365], [4.806, 7.03, 10.243], [7.359, 10.68, 3.394], [8.116, 8.384, 4.464], [4.874, 3.995, 3.192], [9.811, 10.534, 10.99], [8.862, 4.768, 4.765], [4.761, 4.844, 0.702], [10.727, 1.752, 9.097], [6.754, 9.254, 8.014], [10.468, 0.422, 6.968], [1.091, 1.768, 5.737], [4.58, 9.942, 0.005], [3.786, 4.944, 7.723], [9.215, 4.345, 2.167], [9.467, 9.344, 2.407], [4.832, 7.338, 7.196], [8.306, 1.909, 5.822], [8.533, 4.308, 8.041], [6.375, 3.63, 6.558], [1.51, 10.663, 4.888], [10.431, 2.521, 0.547], [1.248, 8.154, 3.233], [5.81, 7.671, 1.111], [9.75, 0.26, 4.205], [7.243, 5.715, 11.327], [2.409, 4.516, 3.993], [0.384, 0.21, 10.927], [8.181, 3.269, 10.744], [9.588, 8.393, 7.177], [4.47, 2.164, 1.368], [2.868, 8.261, 5.489], [4.069, 3.167, 5.551], [0.866, 5.233, 9.745], [9.879, 5.388, 10.332], [0.451, 9.348, 0.824], [11.072, 7.36, 9.028], [4.38, 10.508, 2.488], [11.53, 6.929, 0.058], [1.536, 3.176, 8.178], [1.973, 0.504, 1.427], [9.776, 6.747, 3.178], [10.851, 0.065, 1.664], [1.354, 5.77, 1.965], [7.057, 6.424, 6.528], [6.253, 0.789, 7.202], [6.767, 3.318, 1.567], [2.372, 7.072, 8.672], [4.072, 2.27, 8.508], [3.786, 9.672, 9.086], [3.152, 1.23, 3.806], [10.702, 8.808, 4.615], [2.886, 7.932, 0.836], [3.709, 0.591, 6.3], [0.64, 8.487, 6.807], [8.511, 11.404, 8.722], [1.638, 2.537, 10.886], [5.861, 11.261, 9.643], [8.109, 6.958, 9.088], [4.307, 7.852, 3.269], [6.241, 5.081, 8.909], [11.164, 9.953, 8.663], [11.305, 4.66, 3.734], [5.793, 9.155, 5.159], [10.419, 3.284, 6.58], [1.451, 0.638, 8.245], [0.976, 5.567, 6.675], [1.139, 3.084, 2.091]], "Si": [[3.937, 4.321, 4.444], [11.168, 10.635, 0.354], [9.521, 8.276, 3.644], [5.193, 3.635, 1.649], [4.469, 10.747, 10.143], [11.232, 6.237, 10.175], [1.177, 4.49, 2.94], [11.034, 8.524, 7.939], [9.784, 5.135, 3.465], [7.255, 9.763, 4.736]], "Ta": [[8.547, 2.98, 1.017], [1.032, 8.914, 4.999], [2.425, 1.685, 9.343], [4.54, 7.707, 5.087], [9.09, 11.251, 2.624], [4.437, 8.788, 1.511], [1.135, 7.604, 1.413], [8.11, 5.01, 9.847], [4.852, 1.917, 6.847], [7.84, 7.832, 7.555], [0.067, 1.999, 7.273], [3.617, 0.679, 2.169], [3.995, 7.83, 8.825], [10.245, 11.478, 9.283], [0.597, 1.827, 0.732], [8.561, 3.66, 6.296], [1.865, 5.146, 8.1], [5.587, 5.244, 7.232]]}}, "structure_relaxed_by_dft": {"cubic_cell_side_angstrom": 11.471, "positions_angstrom": {"Al": [[6.802, 10.957, 8.471], [9.035, 0.271, 5.846], [5.619, 6.217, 0.106], [2.392, 0.657, 5.084]], "O": [[4.597, 5.606, 5.133], [8.31, 1.143, 1.571], [7.901, 10.401, 5.897], [3.406, 0.573, 10.278], [4.817, 6.917, 10.154], [7.29, 10.591, 3.32], [8.029, 8.27, 4.354], [4.812, 3.897, 3.157], [9.734, 10.533, 10.973], [8.763, 4.703, 4.665], [4.749, 4.818, 0.707], [10.681, 1.807, 8.97], [6.594, 9.21, 8.112], [10.44, 0.383, 6.897], [1.17, 1.748, 5.631], [4.371, 10.395, 0.468], [3.737, 4.967, 7.659], [9.2, 4.301, 2.081], [9.428, 9.27, 2.337], [4.804, 7.314, 7.144], [8.209, 1.814, 5.847], [8.489, 4.28, 7.932], [6.313, 3.548, 6.495], [1.505, 10.619, 4.801], [10.387, 2.486, 0.511], [1.214, 8.129, 3.161], [5.781, 7.791, 0.992], [9.655, 0.238, 4.17], [7.23, 5.693, 11.271], [2.384, 4.541, 4.013], [0.376, 0.251, 10.818], [8.084, 3.199, 10.606], [9.502, 8.404, 7.173], [4.51, 2.065, 1.3], [2.832, 8.172, 5.384], [4.0, 3.083, 5.519], [0.917, 5.271, 9.751], [9.823, 5.306, 10.212], [0.505, 9.324, 0.75], [11.006, 7.329, 8.985], [4.223, 10.249, 2.852], [11.345, 6.899, 0.108], [1.49, 3.235, 8.071], [1.99, 0.479, 1.353], [9.719, 6.687, 3.092], [10.845, 0.084, 1.678], [1.392, 5.742, 1.92], [7.0, 6.399, 6.483], [6.196, 0.69, 7.349], [6.752, 3.31, 1.562], [2.397, 7.128, 8.644], [4.045, 2.319, 8.381], [3.826, 9.622, 9.416], [3.23, 1.152, 3.626], [10.608, 8.732, 4.584], [2.897, 7.934, 0.769], [3.741, 0.503, 6.199], [0.627, 8.51, 6.772], [8.483, 11.317, 8.706], [1.628, 2.614, 10.822], [5.919, 11.179, 9.942], [8.023, 6.915, 8.991], [4.335, 7.552, 3.219], [6.196, 4.991, 8.851], [11.13, 9.915, 8.675], [11.242, 4.648, 3.709], [5.738, 9.062, 5.099], [10.376, 3.238, 6.412], [1.46, 0.674, 8.168], [0.902, 5.675, 6.669], [1.162, 3.075, 2.11]], "Si": [[3.907, 4.24, 4.418], [11.128, 10.613, 0.344], [9.46, 8.202, 3.575], [5.162, 3.557, 1.616], [4.443, 10.818, 10.355], [11.144, 6.212, 10.139], [1.184, 4.492, 2.931], [10.963, 8.509, 7.913], [9.718, 5.084, 3.395], [7.196, 9.659, 4.652]], "Ta": [[8.502, 2.937, 0.948], [1.011, 8.884, 4.955], [2.392, 1.793, 9.247], [4.518, 7.596, 5.083], [9.039, 11.169, 2.566], [4.364, 8.721, 1.673], [1.133, 7.572, 1.359], [8.034, 4.958, 9.762], [4.87, 1.84, 6.784], [7.738, 7.858, 7.505], [0.097, 1.969, 7.132], [3.695, 0.478, 2.001], [4.037, 7.853, 8.824], [10.229, 11.468, 9.251], [0.641, 1.844, 0.742], [8.51, 3.592, 6.21], [1.839, 5.211, 8.057], [5.552, 5.189, 7.161]]}}, "run_times": ["melt and quench on the learned potential PET-MAD-S 1.6 (with VASP's single points, to correct its pressure), 6 runs (100 to 103 atoms): 5,727 to 9,201 s each on 4 vCPUs (AMD EPYC).", "r²SCAN+rVV10 relaxation in VASP, 6 runs (100 to 103 atoms): 589 to 1,818 s each on 16 vCPUs (AMD EPYC, Intel Xeon).", "r²SCAN response to a field in VASP, 4 runs (100 to 103 atoms): 1,366 to 3,532 s each on 16 vCPUs (AMD EPYC, Intel Xeon).", "r²SCAN response to a field in VASP (again, by damped steps, as the Born charges had missed their sum rule), 3 runs (100 to 103 atoms): 2,712 to 4,162 s each on 16 vCPUs (AMD EPYC, Intel Xeon).", "r²SCAN+rVV10 force constants in VASP, 4 runs (100 to 103 atoms): 509 to 880 s each on 16 vCPUs (AMD EPYC, Intel Xeon).", "r²SCAN+rVV10 elastic constants in VASP, 6 runs (100 to 103 atoms): 1,128 to 1,277 s each on 16 vCPUs (AMD EPYC, Intel Xeon).", "HSE06 levels in VASP, 4 runs (100 to 103 atoms): 220 to 244 s each on 16 vCPUs (AMD EPYC, Intel Xeon).", "r²SCAN optical spectrum in VASP, 4 runs (100 to 103 atoms): 525 to 806 s each on 16 vCPUs (AMD EPYC)."]}